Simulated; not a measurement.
{"formula": "BeGeP2", "space_group": "I-42d", "property": "point defect", "of": {"defect": "Al on Ge's site"}, "method": {"name": "r²SCAN supercell at one k-point, searched from several starting structures in PBEsol, corrected for its size, and set against HSE06's band edges", "program": "VASP 6.6.1, with our DFT code for the band edges and the permittivity, and pydefect 0.10.1 for the correction", "known_error": "Twenty-four acceptors' levels were 0.26 eV from measured ones on average, and mostly too deep; formation energies were 0.5 eV off for Schottky and Frenkel pairs, nearly all in halides, and a like calculation of neutral oxygen vacancies was 0.8 eV off."}, "notes": ["Charges from +1 to −1 were calculated, in a supercell of 48 atoms whose images lie 9.7 Å apart. There, at one mean-value k-point, away from Γ, VASP relaxed six defect structures with PBEsol, and then, with r²SCAN, the best at each charge that the defect held. A relaxation stops, often at its first step in the second functional, once it is predicted to gain under 4 meV more in the first or 8 meV in the second, and that gain is counted. One that runs out of steps may have up to 50 meV left. The size correction (after Kumagai and Oba) uses a static permittivity of 10.6 to 10.9 by axis.", "Only the nearest neighbours are listed, so longer bonds may be left out.", "The remaining notes are on the crystal's structure and ground state.", "The gap in r²SCAN is typically 20 to 30% too narrow, by our tests."], "values": {"host_band_gap_eV": 1.62, "stable_charges": [0, -1], "transition_levels": [{"charges": "0/-1", "above_valence_band_eV": 0.06, "below_conduction_band_eV": 1.56, "kind": "shallow acceptor"}], "formation_energy_with_fermi_level_at_valence_band_top_eV": {"0": 0.93, "-1": 0.99}, "formation_energy_with_fermi_level_in_mid_gap_eV": 0.18, "growth_for_these_energies": {"favours_the_defect": "most", "chemical_potentials_from_elements_at_0_K_eV": {"Al": -1.0, "Ge": -0.16}, "in_equilibrium_with": ["solid BeP₂ from the Materials Project", "solid AlP from the Materials Project", "solid Be₃P₂ (structure by analogy)"]}}, "structure": {"cell": {"a": 5.185, "c": 10.399}, "sites": [["Be", "4a", 0, 0, 0], ["Ge", "4b", 0, 0, 0.5], ["P", "8d", 0.2245, 0.25, 0.125]], "relaxed_in": "r²SCAN", "starting_structure": "a calculated one from the Materials Project"}, "ground_state": {"method": "r²SCAN", "program": "our DFT code", "energy_above_hull_meV_per_atom": 0, "magnetic_order": "none"}, "notes_on_the_results": {"notes": ["Aligned by the mean electrostatic potential, HSE06's valence-band top lies 0.29 eV below r²SCAN's, and its conduction-band bottom 0.17 eV above r²SCAN's, whose gap is 1.16 eV with the supercell's settings. Unless it is said below, a deep level stays put while those edges move, so its depth changes by that edge's shift.", "The level (0/−1) is shallow: no deeper state of its hole was found by a search that began in PBEsol, and a hydrogen-like model with a calculated band mass of 0.46 free-electron masses binds it by roughly 0.055 eV.", "At a charge of −1, it has 4 P at 2.33 Å, where Ge had 4 P at 2.33 Å.", "With the Fermi level less than 0.63 eV below the conduction-band bottom its energy is below zero, so it would form until it had pushed the Fermi level back."]}, "run_times": {"this_property": ["Our DFT code, r²SCAN single point (8 atoms, 75 k-points): 6 s on 4 vCPUs (AMD EPYC).", "Our DFT code, HSE06 single point with band energies (8 atoms, 147 k-points, bands at 1 k-point): 7.2 min on 16 vCPUs (AMD EPYC).", "Our DFT code, r²SCAN single point with band energies (8 atoms, 147 k-points, bands at 4 k-points): 7 s on 4 vCPUs (AMD EPYC).", "Our DFT code, r²SCAN DFPT Γ-point phonons, permittivity and Born charges with their ground state (8 atoms, 147 k-points, further k-points of its own for the field's response): 70 s on 4 vCPUs (Intel Xeon Platinum 8488C).", "pydefect, finite-size charge corrections, 5 runs: 2 to 3 s each on 4 vCPUs (AMD EPYC), summing to 13 s.", "Its runs, timed or not, include those on the perfect crystal, and any on an element, but not those behind its hull of competing phases."]}}